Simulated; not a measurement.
{"formula": "AgSc(SO4)2", "space_group": "C2/m", "property": "lattice thermal conductivity", "of": {"temperature_K": 600}, "method": {"name": "the phonons' Boltzmann equation with three-phonon, four-phonon and isotope scattering, and wave-like tunnelling between branches, on forces from r²SCAN", "program": "The DFT code, phono3py 4.13 and FourPhonon 1.3, with our own scripts for the force constants", "known_error": "In our tests near 300 K, some in PBEsol, crystals that were too anharmonic for this method or had imaginary modes came out at 0.3 to 4 times the measured value."}, "notes": ["The crystal is taken as perfectly ordered, and any mixing of its elements on one kind of site, as in a solid solution, would usually lower the conductivity, and greatly if their masses differ widely.", "An element's sites are numbered in the order in which the structure lists them.", "Wavevectors q are in the reciprocal axes of the conventional cell.", "The remaining notes are on the crystal's structure and ground state.", "r²SCAN puts Cu's and Ag's filled d levels too high, so such a compound's gap is typically 0.8 to 1.5 eV too narrow, and can close."], "caution": "Some of these results are doubtful; see the notes after them.", "structure": {"cell": {"a": 8.398, "b": 5.345, "c": 7.347, "beta": 92.75}, "sites": [["Ag", "2a", 0, 0, 0], ["Sc", "2c", 0, 0, 0.5], ["S", "4i", 0.3458, 0, 0.2738], ["O", "4i", 0.2309, 0, 0.4206], ["O", "4i", 0.2692, 0, 0.0933], ["O", "8j", 0.0507, 0.2745, 0.7004]], "relaxed_in": "r²SCAN", "starting_structure": "a calculated one from the Alexandria database"}, "values": {"conductivity_W_per_m_K": null}, "ground_state": {"method": "r²SCAN", "program": "dft", "energy_above_hull_meV_per_atom": 15, "magnetic_order": "none"}, "notes_on_the_results": {"notes": ["The conductivity isn't settled, since at 600 K the calculated widths of its phonons are on average 30.7% of their frequencies, counting none as over 100%, and we trust this perturbation theory only up to 8%. Without four-phonon scattering, whose calculated rates are unsure once they are so high, the mean width would be 8.3%. The fitted force constants give no imaginary phonon.", "The solution itself came to 1.04 W/(m K), as a mean over directions. That and the figures below may be far off, and count as no values. In our tests, crystals that were too anharmonic mostly came out at 0.4 to 0.9 times their measured conductivities, but CuI at 4 times. The force constants were fitted to the forces in 118 randomly displaced supercells, with Born charges found by perturbation theory with r²SCAN.", "By direction, the solution came to 1.11 W/(m K) along a, 1.08 along b and 0.93 along c, and its principal values are 0.89, 1.08 and 1.16. The lowest lies 24° from c.", "The heat capacity is 2.60 MJ/(m³ K). In displacements as large as classical thermal motion's, the cubic forces are 19% of the harmonic ones. The strongest bonds set that figure, which says little of a loosely held atom. Over all the modes, most of which carry little heat, the phonons' widths are on average 30.7% of their frequencies, and would be 8.3% without four-phonon scattering. Four-phonon collisions make 48% of the scattering of those that carry the heat.", "Half of the heat is carried by phonons below 275 cm⁻¹, and nine tenths below 1048, in a spectrum that reaches 1274 and whose widest gap runs from 670 to 1003. Half is carried by free paths of over 0.36 nm, in modes that hold 5.8% of the heat capacity. Half is carried by phonons that are faster than 2.4 km/s, and half by those that live longer than 0.16 ps. These medians follow whichever modes still carry the heat, so more scattering can raise them.", "By frequency, in steps of 200 cm⁻¹ from zero, the shares of the heat are 42, 38, 6, 3, 0 and 9%, with 2% above 1200. By branch, counted from the lowest at each wavevector, the first 6 carry 5, 9, 4, 3, 3 and 3%, and the other 30 together 73%.", "These are the 8 modes with the largest shares of the heat on this mesh of 630 wavevectors, each with its number of equivalent wavevectors, its frequency, speed and lifetime, and their joint share: branch 2 at q = (0, 1/9, 0), ×2, 24 cm⁻¹, 3.4 km/s, 2.3 ps, 1.8%; branch 17 at q = (0, 1/9, 1/7), ×4, 319 cm⁻¹, 7.7 km/s, 0.21 ps, 1.0%; branch 34 at q = (0, 1/9, 1/7), ×4, 1104 cm⁻¹, 13 km/s, 0.11 ps, 0.9%; branch 2 at q = (0, 1/9, 1/7), ×4, 24 cm⁻¹, 2.4 km/s, 1.3 ps, 0.8%; branch 1 at q = (1/5, 1/9, 0), ×4, 22 cm⁻¹, 2.0 km/s, 1.5 ps, 0.7%; branch 3 at q = (0, 0, 1/7), ×2, 26 cm⁻¹, 4.7 km/s, 0.51 ps, 0.7%; branch 1 at q = (1/5, 0, 0), ×2, 16 cm⁻¹, 1.8 km/s, 2.5 ps, 0.7%; branch 34 at q = (1/5, 1/9, 0), ×4, 1159 cm⁻¹, 10 km/s, 0.12 ps, 0.6%. The modes nearest Γ also stand for the longer waves that the mesh misses, so their shares, and those of the lowest frequencies, depend on the mesh. The four-phonon rates are sampled at random, so the lifetime and share of a mode that is scattered mostly that way can be far off.", "It would be 43% higher without four-phonon scattering, the same with one isotope of each element, and the same by relaxation times, which treat every collision as resisting the flow. Tunnelling between modes gives 80% of it, or 0.83 W/(m K), which is left out of the shares of the heat above. In grains of 100 nm, whose walls scatter every phonon, it is 1.04 W/(m K), or 100% as much. That includes 0.83 W/(m K) of tunnelling, which was calculated again with the walls' scattering added to the modes' widths. Of the heat in those grains, tunnelling aside, half is carried below 275 cm⁻¹ and nine tenths below 1048, and the lowest three branches carry 17%. With tunnelling, the conductivity within such a grain is 1.11 W/(m K) along a, 1.07 along b and 0.93 along c. Tunnelling isn't calculated again for the mean values without four-phonon scattering and with one isotope of each element, but is held at 0.83 W/(m K).", "By the fitted force constants, the lowest optical mode at Γ is 30 cm⁻¹, moving the atoms mostly along b, with 68% of its kinetic energy on Ag and 19% on O; and the lowest mode of the waves that double the cell, at the zone-boundary point q = (1, 0, 0), is 18 cm⁻¹, with 60% of its kinetic energy on Ag and 26% on O (13% on O2 and 12% on O3). Under 40 cm⁻¹ the fit can be off by tens of cm⁻¹, and can hide a weak instability. A mode can be low because its atoms are heavy, so these shares needn't show which atom is held most loosely.", "At 600 K its phonons are strongly damped. Heat then also shifts their frequencies, which is left out, and can change the value by a third or more. The widths and the four-phonon share may be too high, and the conductivity too low, since the crystal has stiff bonds, with phonons up to 1274 cm⁻¹, and where such bonds swing, as in a molecular ion, this method can overstate four-phonon scattering.", "In its harmonic spectrum, by frozen waves, a mode at Γ or on the zone's boundary is too soft, beside the calculation's noise, to be sure of its frequency or that it's real."]}, "run_times": {"this_property": ["Drawing of randomly displaced supercells: 1 s on 4 vCPUs (Intel Xeon).", "r²SCAN single point, 76 runs: from 10 s (36 atoms, 2×2×2 k-mesh) to 29 s (48 atoms, 2×2×2 k-mesh) on 4 vCPUs (AMD EPYC), summing to 22 min.", "r²SCAN single point, 46 runs (60 atoms): from 7 s (6 k-points) to 12 s (2×2×2 k-mesh) on 16 vCPUs (AMD EPYC), summing to 7.1 min.", "r²SCAN DFPT permittivity and Born charges with their ground state (12 atoms, 63 k-points, further k-points of its own for the field's response): 11 s on 16 vCPUs (AMD EPYC).", "phono3py and FourPhonon, phonon Boltzmann transport with three-phonon scattering and randomly sampled four-phonon processes, after a fit of force constants to given forces (12 atoms, 630 three-phonon q-points): 6.7 min on 16 vCPUs (AMD EPYC).", "Together these used 5.2 vCPU-hours."]}}